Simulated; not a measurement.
{"film": "amorphous InGaZnO₄", "defect": "one added H", "method": "Plane-wave PAW DFT in VASP 6.6.1, with the potentials In_d, Ga_d_GW, Zn, O and H, at 450 eV, in a periodic amorphous cell of about 72 metal atoms, made self-consistent at the one k-point (¼, ¼, ¼). Each run begins with a rough one in PBEsol, which in a charged cell gives a BRMIX warning, as it starts from neutral atoms. Every run is a single point at a structure that r²SCAN relaxed in our DFT code, in a cell that a learned potential had quenched. A defect's structure is a minimum from a search about one site. It needn't be the lowest there, nor its charge the stable one. The cell has one defect for about 100 O, and a uniform background cancels any charge. Its O are matched to the perfect film's by the least movement, which also names any vacant site, and a distance from the defect is from the nearest of that site and its H. r²SCAN and LAK are meta-GGAs, and HSE06 is a screened hybrid. A shift is a core electron's binding energy, as XPS sees it, less its element's mean in the perfect cell. An initial-state shift has no hole, and is that of the depth of r²SCAN's 1s level, for the metals too. A shift with the hole comes from the cost in total energy of taking an electron from one atom's O 1s, In 3d, Ga 2p or Zn 2p shell and out of the cell, while the valence electrons relax, without spin, and the atoms and the other core electrons are held. That cost less the 1s level's depth is set against its mean over eight O, or two atoms of that metal, drawn at random from the perfect cell, and the difference is added to the initial-state shift. A defect's cell is aligned with the perfect one on the levels of the half of the atoms that lie furthest from the defect. The atoms described are any hydroxyl's O, the nearest metal to any H on metal and, where electrons are trapped, the nearby metal or pair of metals whose spheres gain most s electrons in r²SCAN. Beside an H, those must also match the metals that hold the electrons in our DFT code. If that leaves no O or no metal, the most changed one is added, which is that within 4 Å whose 1s level the defect moves most, up or down. In, Ga and Zn count as bonded to O within 2.65, 2.35 and 2.5 Å, and to H within 2.45, 2.2 and 2.25, and H to O within 1.3.", "film's_making": "The film is modelled by 8 cubic, periodic and stoichiometric cells of 168 atoms, with no surface and no hydrogen of their own. A learned potential cooled each from a melt, at 10 K/ps from 1,900 to 700 K, at no pressure. r²SCAN relaxed the cells to zero pressure, though a cube keeps a shear stress of about 1 GPa, and aged them: it put a vacancy (neutral, and +2) or a proton at each O, or a hydride beside each metal atom, relaxed, undid that and relaxed again, and kept any form that was over 0.04 eV lower with no O–O or metal–metal bond. A wider search can still find lower ones. A sputtered or ALD film isn't made so, and its structure may differ.", "known_errors": "An initial-state shift can have the wrong sign beside a defect: in our first 450 or so defects, r²SCAN's hole added 0.4 to 1.0 eV at a hydroxyl, and took 0.3 to 1.0 eV from a metal with trapped electrons, 0.2 ± 0.1 from a hydride's metal and 0.1 ± 0.2 from an O beside a vacancy. Beside a charged defect that was alone, with no free carriers, the shifts would be roughly 0.2 eV higher for each positive charge and lower for each negative one, which can be 100% of them, and that isn't added. The few drawn atoms leave the zero of the shifts with a hole unsure by about 0.04 eV, or 8% of a shift of 0.5 eV. In five defects' cells, a cutoff of 600 eV or four k-points moved r²SCAN's shifts by at most 0.01 eV, or 2% of their mean size. Between gases, such shifts were within about 5% of those of PySCF with all electrons, though each metal had only two or three gases. No larger cell was tried, and no second code has repeated a film.", "lab_check": "Against hydroxyls' measured O 1s shifts in eight crystalline hydroxides and oxyhydroxides, r²SCAN's were 14% (0.16 eV) off on average, mostly too small, which passes our bar of 25%. LAK's and HSE06's were 12% off. In amorphous InGaZnO₄, ZnGa₂O₄ and ZnAl₂O₄, seven separations of O 1s from a metal's line, less the same in that metal's own oxide, were 92% (0.23 eV) off in r²SCAN, which misses that bar, though the sources themselves scatter by 0.1 to 0.3 eV. The shifts of metal–metal bonds in GaSe and InSe had the right sign and were 33% too small, but are too few for a test. No shift at a vacancy or a hydride was checked.", "series": "XPS shifts: added H atoms in amorphous InGaZnO₄", "cell": {"name": "cell 1, site 94", "atoms_with_no_defect": "In24 Ga24 Zn24 O96", "side_Å": 12.93, "film's_density_g/cm³": 5.84}, "charge": "+1", "hydrogen_is": "a hydroxyl", "atoms_within_4_Å_of_the_defect_or_described_below,_by_their_numbers_in_this_cell,_xyz_in_Å": "H 168: 0.00 0.00 0.00; O 76: 0.44 -0.74 0.59; O 167: -0.79 0.91 -0.78; Ga 29: -0.96 -1.77 1.16; In 2: 2.09 0.08 1.65; O 94: 2.03 1.20 -1.37; In 17: 0.42 0.88 -2.62; Ga 38: -0.92 2.69 -0.04; O 115: -2.59 -1.35 0.34; In 12: -2.91 0.60 -0.62; O 82: -0.34 2.60 1.72; O 88: -1.09 -1.12 2.96; O 163: 3.32 -0.97 0.36; In 18: -1.04 1.20 3.11; O 117: 1.02 0.91 3.31; O 128: 2.70 2.05 1.28; Zn 53: 2.65 -2.55 -0.59; O 132: -2.73 2.59 0.01; O 137: 0.02 -0.89 -3.66; O 85: 1.15 -3.36 -1.38; O 106: -0.73 -3.54 1.25; In 13: 2.23 3.09 -0.55; O 127: -0.51 2.80 -2.67; O 119: -3.00 0.93 2.44", "atoms": [{"line": "O 1s of atom 76", "is": "a hydroxyl's O", "neighbours_(and_how_many_O_each_metal_has)": "Ga at 1.84 Å (4 O), In at 2.12 Å (5 O); H at 1.042 Å", "from_the_defect_Å": 1.04, "in_the_perfect_film": "Ga at 1.79 Å (4 O), In at 2.05 Å (5 O), Zn at 2.09 Å (5 O)", "moved_from_there_Å": 0.6, "initial-state_shift_in_r²SCAN_eV": 0.7, "of_which_the_change_from_the_perfect_film_eV": 1.19, "shift_with_the_hole_eV": {"r²SCAN": 1.31, "LAK": 1.42, "HSE06": 1.35}}, {"line": "Ga 2p of atom 29", "is": "the most changed metal within 4 Å", "neighbours": "O at 1.79, 1.84, 1.87 and 1.92 Å; nearest metal Ga at 3.16 Å", "from_the_defect_Å": 2.33, "in_the_perfect_film": "O at 1.79, 1.82, 1.88 and 1.95 Å; nearest metal Ga at 3.21 Å", "moved_from_there_Å": 0.12, "initial-state_shift_in_r²SCAN_eV": 0.25, "of_which_the_change_from_the_perfect_film_eV": 0.38, "shift_with_the_hole_eV": {"r²SCAN": 0.33, "LAK": 0.32, "HSE06": 0.36}}], "other_atoms_within_4_Å": {"columns": "the atom (and its neighbours), its distance from the defect in Å, its initial-state shift in r²SCAN, and the change in that from the perfect film, in eV", "rows": ["O 167 (In2Ga) 1.43 0.32 0.52", "In 2 (5 O) 2.66 0.12 0.30", "O 94 (In3) 2.73 0.03 0.24", "In 17 (5 O) 2.79 0.40 0.14", "Ga 38 (4 O) 2.85 0.26 0.21", "O 115 (InGa2) 2.94 0.64 0.15", "In 12 (5 O) 3.04 0.34 0.19", "O 82 (InGaZn) 3.14 -0.11 0.08", "O 88 (In3Ga) 3.34 0.80 0.11", "O 163 (In2GaZn) 3.47 0.06 0.38", "In 18 (5 O) 3.49 0.34 0.09", "O 117 (In2Zn2) 3.58 0.19 0.11", "O 128 (In3Zn) 3.62 0.19 0.08", "Zn 53 (4 O, was 5 O) 3.73 -0.07 0.21", "O 132 (In2Ga) 3.77 -0.23 0.15", "O 137 (In2Ga) 3.77 0.38 0.19", "O 85 (InZn2) 3.81 -0.45 0.07", "O 106 (GaZn2) 3.82 -0.15 0.27", "In 13 (5 O) 3.85 -0.03 0.13", "O 127 (InGaZn) 3.90 0.16 0.16", "O 119 (In2Ga) 3.98 0.05 0.04"]}, "initial-state_shifts_in_r²SCAN_of_the_cell's_95_O_other_than_a_hydroxyl's": {"mean_change_from_the_perfect_film_of_the_14_within_4_Å_eV": 0.18, "greatest_eV": {"here": 0.99, "at_the_same_sites_in_the_perfect_film": 0.9}, "number_over_+0.8_eV": {"here": 2, "at_the_same_sites_in_the_perfect_film": 1}}, "rough_addition_to_the_shifts_beside_the_defect_if_it_were_alone,_with_no_background_or_free_carriers,_as_a_point_charge_in_the_film's_calculated_static_permittivity_eV": 0.2, "mean_seconds_for_one_hole_on_16_vCPUs,_with_the_last_two_starting_from_r²SCAN's_orbitals": {"the start in PBEsol": 369, "r²SCAN": 561, "LAK": 674, "HSE06": 3316}, "run_times": ["r²SCAN ground state, with core levels and field gradients, in VASP, 2 runs (168 to 169 atoms): 577 to 634 s each on 16 vCPUs (AMD EPYC).", "single points with a core hole in r²SCAN, then LAK, then HSE06, in VASP, 2 runs (169 atoms): 4,727 to 5,118 s each on 16 vCPUs (AMD EPYC).", "LAK ground state, with core levels and field gradients, in VASP (169 atoms): 867 s on 16 vCPUs (Intel Xeon).", "HSE06 ground state, with core levels and field gradients, in VASP (169 atoms): 2,884 s on 16 vCPUs (AMD EPYC)."]}